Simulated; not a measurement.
{"formula": "MnNi6Pt12", "space_group": "R-3", "property": "plasma frequency and Fermi velocity", "method": {"name": "r²SCAN", "program": "The DFT code and BoltzTraP2 26.3.1", "known_error": "In our tests on 28 metals, its plasma frequencies missed the measured ones by 13% in the median and were mostly too high, most of all in the magnets Fe and FeSn, at 1.7 and 2.6 times the measured."}, "notes": ["BoltzTraP2 interpolated the bands from 10451 irreducible k-points. The sums over the Fermi surface are at 300 K, without spin–orbit coupling. The plasma frequency is Drude's, unscreened. All electrons are taken to have one mean free path λ, which isn't calculated. Correlations that make electrons heavier are left out.", "These are the figures of the magnetic order that is given, and can change much with that order.", "The remaining notes are on the crystal's structure and ground state.", "r²SCAN can give a metal moments that are too large, or that the real one lacks, and can choose the wrong order."], "structure": {"cell": {"a": 11.775, "c": 6.631}, "sites": [["Mn", "3a", 0, 0, 0], ["Ni", "18f", 0.0354, 0.2842, 0.3262], ["Pt", "18f", 0.012, 0.1402, 0.665], ["Pt", "18f", 0.0656, 0.5583, 0.6727]], "relaxed_in": "r²SCAN", "starting_structure": "a calculated one from the Alexandria database"}, "values": {"plasma_frequency_eV": 3.34, "rms_fermi_velocity_1e5_m_per_s": 2.52, "resistivity_times_mean_free_path_1e-16_ohm_m2": 14.7, "lowest_plasma_frequency_eV": 3.17, "highest_plasma_frequency_eV": 3.65, "resistivity_times_mean_free_path_along_best_axis_1e-16_ohm_m2": 13.2, "resistivity_times_mean_free_path_along_worst_axis_1e-16_ohm_m2": 15.6, "spin_polarisation_of_current_percent": 51}, "ground_state": {"method": "r²SCAN", "program": "dft", "energy_above_hull_meV_per_atom": 50, "magnetic_order": "ferromagnetic"}, "notes_on_the_results": {"notes": ["The plasma frequency is 3.17 eV in the ab plane and 3.65 along c, with a root mean square of 3.34.", "The resistivity times λ is 15.6 × 10⁻¹⁶ Ω m² in the ab plane and 13.2 along c, with a harmonic mean of 14.7.", "The mean plasma frequency is 2.90 eV for the majority spin and 1.66 eV for the minority spin, which add in squares. In these sums the two spins have 0.29 and 0.64 states per eV and atom, with root-mean-square velocities of 3.92 and 1.51 × 10⁵ m/s. With one relaxation time, the current's spin polarisation is 51%, in favour of the majority spin."]}, "run_times": {"this_property": ["r²SCAN single point with band energies, 77 runs (19 atoms, 392 k-points, spin-polarised): from 87 s (bands at 236 k-points) to 6.8 min (bands at 237 k-points) on 16 vCPUs (Intel Xeon), summing to 3.2 h.", "BoltzTraP2, band interpolation and Boltzmann transport, 4 runs (19 atoms): from 11 s (27 bands, 60 irreducible k-points) to 21 s (28 bands, 1,128 irreducible k-points) on 4 vCPUs (AMD EPYC), summing to 66 s.", "BoltzTraP2, band interpolation and Boltzmann transport, 2 runs (19 atoms, 28 bands): 57 s (3,299 irreducible k-points) and 6.0 min (10,451 irreducible k-points) on 32 vCPUs (AMD EPYC).", "Together these used 55 vCPU-hours."]}}